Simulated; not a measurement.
{"material": "Li on N-terminated diamond(111)", "family": "contacts to diamond", "design": {"semiconductor": "diamond", "face": "(111)", "contact": "Li", "termination": "N"}, "name": "Li on N-terminated diamond(111)", "semiconductor": "diamond", "semiconductor_face": "(111)", "contact": "Li", "contact_structure": "bcc", "contact_space_group": "Im-3m", "spin": "none, so any magnetic order is left out", "terminating_element": "N", "segregated_element": null, "method": "Periodic cells of alternating semiconductor and contact, each with two interfaces and its own orientation of the contact, which takes the strain. The learned potential PET-MAD chose each cell's endings and arrangement. Our DFT code then relaxed all but the semiconductor's middle in r²SCAN (PAW, 480 eV). A barrier joins r²SCAN's Fermi level to the bulk's HSE06 band edges through the electrostatic potential in that middle, with spin–orbit coupling in the valence edge. It and the interface energy are means of the cell's two interfaces. The interface energy is against the bulk semiconductor and the strained contact, whose strain energy is the learned potential's, at the chemical potentials given, which are in the middle of any range that is left free, and against the pure element for any added atoms. That with no reservoir has each cell at the potentials that favour it least, of those that the two crystals allow. A relaxation has settled once its forces are under 0.12 eV/Å and the next step promises under 0.03 eV, or once they are under 0.35 eV/Å and two steps have gained under 0.03 eV.", "check_against_measurements": {"summary": "This method failed its comparison with measurements on such contacts. Against published hole barriers of 38 contacts on bare or terminated diamond, it was 0.62 eV off (root mean square), and 0.31 eV too high on average. The difference between two contacts or terminations was 0.66 eV off, which ties with the 0.67 eV of predicting none. Compounds and interface energies are unchecked. That comparison came before terminated faces were made to keep their order, and a rerun of most of those cases was no better. The calculated gap is 5.30 eV, against a measured 5.47 (as quoted by Baumann and Nemanich, Journal of Applied Physics 83, 2072, 1998). So these values are this method's, and aren't known to be a real contact's.", "properties": {}}, "notes": ["every interface is clean and at 0 K; the search lets the outer 3 to 4 Å of each crystal mix, which for a reactive metal can take up most or all of the contact, as that may be only 11 Å thick", "the search is short and can miss the lowest arrangement, and the barriers have no image lowering or band bending", "the k-mesh is shifted to leave out the zone's centre, so states at a band's very edge aren't sampled; a negative barrier means that the Fermi level lies in the band, and its size is rough", "VASP supplied the band edges' small steps from the k-mesh to the true extrema, and the spin–orbit shift", "each face has one terminating atom for each of its outer atoms, and the search favoured arrangements that keep that layer on it under the contact"], "caution": "Some of these results are doubtful; see the notes after them.", "electron_barrier_eV": 0.56, "hole_barrier_eV": 4.74, "hse06_band_gap_eV": 5.3, "interface_energy_J_per_m2": 3.43, "interface_energy_with_no_reservoir_J_per_m2": 3.43, "values_are": "means over the cells", "cells_without_a_result": 0, "barrier_standard_error_eV": 0.09, "barrier_standard_error_is": "from the 0.17 eV by which such a contact's cells usually scatter", "chemical_potentials_against_the_elements_eV": {"C": 0.0, "Li": 0.0}, "cells": [{"contact_face": "(110)", "contact_strains_percent": [2.4, 0.4], "area_angstrom2": 43.9, "formula": "C144Li30N16", "electron_barrier_eV": 0.67, "hole_barrier_eV": 4.62, "interface_energy_J_per_m2": 3.41, "k_mesh": [6, 4, 1], "largest_force_eV_per_angstrom": 0.761, "relaxation_settled": false, "thickest_mixed_layer_angstrom": 0.0, "contact_atoms": 30, "contact_atoms_over_3.6_angstrom_from_the_semiconductors": 20, "structure_from_the_learned_potential": {"lattice_angstrom": [[-5.035, 0.0, 0.0], [2.518, -8.722, 0.0], [-0.088, -4.294, 35.648]], "species": ["Li", "Li", "Li", "Li", "Li", "Li", "Li", "Li", "Li", "Li", "N", "N", "N", "N", "N", "N", "N", "N", "C", "C", "C", "C", "C", "C", "C", "C", "C", "C", "C", "C", "C", "C", "C", "C", "C", "C", "C", "C", "C", "C", "C", "C", "C", "C", "C", "C", "C", "C", "C", "C", "C", "C", "C", "C", "C", "C", "C", "C", "C", "C", "C", "C", "C", "C", "C", "C", "C", "C", "C", "C", "C", "C", "C", "C", "C", "C", "C", "C", "C", "C", "C", "C", "C", "C", "C", "C", "C", "C", "C", "C", "C", "C", "C", "C", "C", "C", "C", "C", "C", "C", "C", "C", "C", "C", "C", "C", "C", "C", "C", "C", "C", "C", "C", "C", "C", "C", "C", "C", "C", "C", "C", "C", "C", "C", "C", "C", "C", "C", "C", "C", "C", "C", "C", "C", "C", "C", "C", "C", "C", "C", "C", "C", "C", "C", "C", "C", "C", "C", "C", "C", "C", "C", "C", "C", "C", "C", "C", "C", "C", "C", "C", "C", "N", "N", "N", "N", "N", "N", "N", "N", "Li", "Li", "Li", "Li", "Li", "Li", "Li", "Li", "Li", "Li", "Li", "Li", "Li", "Li", "Li", "Li", "Li", "Li", "Li", "Li"], "cartesian_positions_angstrom": [[-1.281, -6.156, -13.096], [-3.799, -1.003, -13.097], [1.24, -7.938, -13.015], [-1.281, -2.695, -13.003], [1.237, -4.453, -13.0], [-1.259, -7.95, -10.753], [-1.255, -4.504, -10.487], [-3.773, -2.668, -10.45], [-1.256, -0.938, -10.415], [1.263, -6.23, -10.402], [-1.252, -8.007, -8.488], [-0.002, -1.455, -8.487], [0.006, -5.818, -8.475], [-2.524, -5.813, -8.468], [-2.506, -1.468, -8.474], [-1.257, -3.645, -8.464], [1.266, -7.999, -8.465], [-3.783, -3.624, -8.465], [-3.771, -0.736, -7.944], [1.256, -5.08, -7.927], [0.004, -7.276, -7.933], [-1.255, -5.092, -7.932], [-0.004, -2.9, -7.924], [-2.507, -7.275, -7.934], [-2.517, -2.915, -7.925], [-1.255, -0.73, -7.923], [-3.779, -0.73, -6.423], [1.259, -5.09, -6.409], [0.0, -7.276, -6.415], [-1.26, -5.094, -6.415], [0.0, -2.908, -6.409], [-2.516, -7.272, -6.413], [-1.26, -0.73, -6.407], [-2.511, -2.911, -6.407], [-2.517, -4.366, -5.903], [1.257, -6.547, -5.904], [-0.003, -4.363, -5.902], [-2.521, -0.006, -5.902], [-1.255, -2.182, -5.898], [-3.774, -2.183, -5.91], [2.518, -8.727, -5.905], [-1.254, -6.544, -5.905], [2.519, -8.724, -4.364], [-1.258, -2.181, -4.358], [1.256, -6.539, -4.362], [-2.518, -4.363, -4.364], [0.002, -4.356, -4.358], [-1.258, -6.542, -4.36], [-3.774, -2.181, -4.367], [0.001, -8.725, -4.357], [0.004, -1.454, -3.852], [1.262, -7.996, -3.856], [-0.0, -5.809, -3.852], [-2.518, -1.456, -3.851], [-1.26, -7.998, -3.855], [-2.519, -5.815, -3.851], [-3.772, -3.634, -3.856], [-1.262, -3.638, -3.853], [0.0, -1.454, -2.313], [1.259, -7.995, -2.313], [0.0, -5.814, -2.313], [-2.518, -1.454, -2.313], [-1.259, -7.995, -2.313], [-2.518, -5.814, -2.313], [-3.777, -3.634, -2.313], [-1.259, -3.634, -2.313], [-3.777, -0.727, -1.799], [-2.518, -7.268, -1.799], [1.259, -5.088, -1.799], [-1.259, -0.727, -1.799], [0.0, -7.268, -1.799], [-1.259, -5.088, -1.799], [-2.518, -2.907, -1.799], [0.0, -2.907, -1.799], [-3.777, -0.727, -0.257], [-2.518, -7.268, -0.257], [1.259, -5.088, -0.257], [-1.259, -0.727, -0.257], [0.0, -7.268, -0.257], [-1.259, -5.088, -0.257], [-2.518, -2.907, -0.257], [0.0, -2.907, -0.257], [-2.518, 0.0, 0.257], [-1.259, -6.541, 0.257], [-2.518, -4.361, 0.257], [0.0, 0.0, 0.257], [1.259, -6.541, 0.257], [0.0, -4.361, 0.257], [-1.259, -2.18, 0.257], [-3.777, -2.18, 0.257], [-2.518, 0.0, 1.799], [-1.259, -6.541, 1.799], [-2.518, -4.361, 1.799], [0.0, 0.0, 1.799], [1.259, -6.541, 1.799], [0.0, -4.361, 1.799], [-1.259, -2.18, 1.799], [-3.777, -2.18, 1.799], [1.259, -7.995, 2.313], [0.0, -5.814, 2.313], [-1.259, -3.634, 2.313], [-1.259, -7.995, 2.313], [-2.518, -5.814, 2.313], [-3.777, -3.634, 2.313], [0.0, -1.454, 2.313], [-2.518, -1.454, 2.313], [1.258, -7.996, 3.853], [-0.0, -5.819, 3.854], [-1.257, -3.635, 3.853], [-1.265, -7.995, 3.853], [-2.518, -5.812, 3.852], [-3.778, -3.636, 3.852], [-0.005, -1.452, 3.855], [-2.519, -1.455, 3.857], [-2.518, -2.912, 4.366], [-3.779, -0.728, 4.368], [-1.262, -0.725, 4.371], [0.001, -2.907, 4.372], [-0.003, -7.272, 4.367], [-2.521, -7.264, 4.371], [1.258, -5.089, 4.369], [-1.258, -5.089, 4.37], [-3.781, -0.727, 5.907], [-1.262, -0.728, 5.909], [-2.519, -2.905, 5.906], [-0.001, -2.912, 5.912], [-0.001, -7.271, 5.905], [-2.523, -7.27, 5.911], [-1.261, -5.091, 5.911], [1.257, -5.089, 5.909], [-1.259, -2.182, 6.417], [-0.004, -8.723, 6.417], [-3.778, -2.181, 6.417], [-1.26, -6.547, 6.416], [-0.002, -4.366, 6.421], [-0.004, -0.002, 6.417], [1.254, -6.542, 6.418], [-2.52, -4.36, 6.412], [-1.258, -2.181, 7.96], [-2.518, -0.002, 7.962], [-1.264, -6.545, 7.964], [-3.777, -2.18, 7.964], [2.515, -8.718, 7.96], [-0.0, -4.367, 7.967], [-2.516, -4.358, 7.958], [1.263, -6.538, 7.963], [-1.259, -8.001, 8.473], [-0.002, -1.45, 8.471], [-1.258, -3.634, 8.47], [-2.515, -1.456, 8.471], [1.256, -7.991, 8.474], [-3.776, -3.636, 8.474], [-0.002, -5.821, 8.474], [-2.517, -5.807, 8.475], [-0.01, -1.455, 9.988], [-1.256, -3.637, 9.986], [-2.513, -1.459, 9.988], [-1.26, -8.004, 9.991], [1.263, -7.987, 9.995], [-0.004, -5.814, 9.993], [-3.78, -3.644, 9.998], [-2.513, -5.81, 9.994], [-1.257, -5.085, 10.524], [-0.004, -2.906, 10.53], [-3.78, -0.742, 10.516], [-2.516, -2.915, 10.527], [-0.008, -7.272, 10.528], [-1.263, -0.713, 10.529], [-2.51, -7.267, 10.539], [1.255, -5.099, 10.544], [-1.347, -6.948, 12.467], [-3.884, -1.765, 12.496], [-1.36, -3.482, 12.482], [-1.35, 0.056, 12.601], [1.178, -5.204, 12.811], [-3.898, 0.021, 15.065], [-1.375, -5.217, 15.079], [-1.381, -1.739, 15.083], [-3.898, -3.429, 15.161], [1.137, -6.988, 15.174], [-1.41, -0.025, 17.613], [-3.927, -1.711, 17.635], [-1.409, -3.483, 17.616], [1.109, -5.228, 17.63], [-1.409, -6.979, 17.608], [-1.407, -1.748, 20.109], [1.111, -3.494, 20.094], [-1.407, -5.248, 20.104], [1.11, -7.016, 20.085], [-3.926, 0.02, 20.108]]}, "structure_relaxed_in_r2scan": {"lattice_angstrom": [[-5.035, 0.0, 0.0], [2.518, -8.722, 0.0], [-0.162, -4.275, 36.224]], "species": ["Li", "Li", "Li", "Li", "Li", "Li", "Li", "Li", "Li", "Li", "N", "N", "N", "N", "N", "N", "N", "N", "C", "C", "C", "C", "C", "C", "C", "C", "C", "C", "C", "C", "C", "C", "C", "C", "C", "C", "C", "C", "C", "C", "C", "C", "C", "C", "C", "C", "C", "C", "C", "C", "C", "C", "C", "C", "C", "C", "C", "C", "C", "C", "C", "C", "C", "C", "C", "C", "C", "C", "C", "C", "C", "C", "C", "C", "C", "C", "C", "C", "C", "C", "C", "C", "C", "C", "C", "C", "C", "C", "C", "C", "C", "C", "C", "C", "C", "C", "C", "C", "C", "C", "C", "C", "C", "C", "C", "C", "C", "C", "C", "C", "C", "C", "C", "C", "C", "C", "C", "C", "C", "C", "C", "C", "C", "C", "C", "C", "C", "C", "C", "C", "C", "C", "C", "C", "C", "C", "C", "C", "C", "C", "C", "C", "C", "C", "C", "C", "C", "C", "C", "C", "C", "C", "C", "C", "C", "C", "C", "C", "C", "C", "C", "C", "N", "N", "N", "N", "N", "N", "N", "N", "Li", "Li", "Li", "Li", "Li", "Li", "Li", "Li", "Li", "Li", "Li", "Li", "Li", "Li", "Li", "Li", "Li", "Li", "Li", "Li"], "cartesian_positions_angstrom": [[-1.281, -6.217, -13.368], [-3.802, -0.897, -13.376], [1.232, -7.941, -13.508], [-1.282, -2.756, -13.482], [1.232, -4.423, -13.496], [-1.271, -7.945, -10.902], [-1.269, -4.376, -11.042], [-3.788, -2.743, -11.143], [-1.276, -0.96, -11.256], [1.247, -6.191, -11.253], [-1.262, -8.011, -8.503], [-0.001, -1.455, -8.472], [0.029, -5.837, -8.473], [-2.537, -5.841, -8.473], [-2.514, -1.451, -8.475], [-1.257, -3.65, -8.507], [1.26, -7.972, -8.454], [-3.77, -3.56, -8.5], [-3.779, -0.733, -7.978], [1.259, -5.183, -7.958], [0.033, -7.251, -7.958], [-1.247, -5.076, -7.984], [0.035, -2.88, -7.972], [-2.548, -7.254, -7.96], [-2.542, -2.887, -7.974], [-1.26, -0.728, -7.963], [-3.773, -0.724, -6.434], [1.26, -5.103, -6.431], [0.003, -7.265, -6.423], [-1.256, -5.086, -6.438], [0.006, -2.901, -6.432], [-2.516, -7.267, -6.423], [-1.26, -0.723, -6.427], [-2.518, -2.906, -6.432], [-2.516, -4.363, -5.926], [1.26, -6.544, -5.902], [0.003, -4.359, -5.925], [-2.52, 0.004, -5.915], [-1.258, -2.18, -5.919], [-3.772, -2.176, -5.915], [2.523, -8.721, -5.913], [-1.257, -6.541, -5.916], [2.518, -8.722, -4.366], [-1.258, -2.179, -4.373], [1.26, -6.541, -4.361], [-2.516, -4.362, -4.377], [0.001, -4.36, -4.377], [-1.258, -6.537, -4.374], [-3.776, -2.178, -4.372], [-0.0, -8.722, -4.371], [0.002, -1.455, -3.853], [1.257, -7.994, -3.852], [0.001, -5.813, -3.854], [-2.517, -1.453, -3.855], [-1.256, -7.991, -3.856], [-2.516, -5.815, -3.853], [-3.775, -3.633, -3.859], [-1.258, -3.634, -3.859], [0.0, -1.454, -2.313], [1.259, -7.995, -2.313], [0.0, -5.814, -2.313], [-2.518, -1.454, -2.313], [-1.259, -7.995, -2.313], [-2.518, -5.814, -2.313], [-3.777, -3.634, -2.313], [-1.259, -3.634, -2.313], [-3.777, -0.727, -1.799], [-2.518, -7.268, -1.799], [1.259, -5.088, -1.799], [-1.259, -0.727, -1.799], [0.0, -7.268, -1.799], [-1.259, -5.088, -1.799], [-2.518, -2.907, -1.799], [0.0, -2.907, -1.799], [-3.777, -0.727, -0.257], [-2.518, -7.268, -0.257], [1.259, -5.088, -0.257], [-1.259, -0.727, -0.257], [0.0, -7.268, -0.257], [-1.259, -5.088, -0.257], [-2.518, -2.907, -0.257], [0.0, -2.907, -0.257], [-2.518, 0.0, 0.257], [-1.259, -6.541, 0.257], [-2.518, -4.361, 0.257], [0.0, 0.0, 0.257], [1.259, -6.541, 0.257], [0.0, -4.361, 0.257], [-1.259, -2.18, 0.257], [-3.777, -2.18, 0.257], [-2.518, 0.0, 1.799], [-1.259, -6.541, 1.799], [-2.518, -4.361, 1.799], [0.0, 0.0, 1.799], [1.259, -6.541, 1.799], [0.0, -4.361, 1.799], [-1.259, -2.18, 1.799], [-3.777, -2.18, 1.799], [1.259, -7.995, 2.313], [0.0, -5.814, 2.313], [-1.259, -3.634, 2.313], [-1.259, -7.995, 2.313], [-2.518, -5.814, 2.313], [-3.777, -3.634, 2.313], [0.0, -1.454, 2.313], [-2.518, -1.454, 2.313], [1.258, -7.996, 3.854], [-0.001, -5.815, 3.855], [-1.261, -3.632, 3.853], [-1.259, -7.995, 3.855], [-2.518, -5.816, 3.856], [-3.777, -3.634, 3.855], [-0.001, -1.455, 3.856], [-2.519, -1.454, 3.858], [-2.519, -2.908, 4.37], [-3.778, -0.726, 4.369], [-1.259, -0.727, 4.367], [-0.001, -2.909, 4.369], [0.001, -7.27, 4.368], [-2.519, -7.271, 4.368], [1.258, -5.087, 4.369], [-1.259, -5.085, 4.37], [-3.778, -0.727, 5.914], [-1.259, -0.727, 5.912], [-2.52, -2.91, 5.912], [-0.002, -2.908, 5.911], [-0.002, -7.268, 5.911], [-2.518, -7.269, 5.909], [-1.26, -5.087, 5.911], [1.258, -5.088, 5.914], [-1.26, -2.182, 6.426], [0.001, -8.722, 6.432], [-3.779, -2.182, 6.424], [-1.26, -6.541, 6.42], [-0.001, -4.36, 6.429], [-0.001, 0.0, 6.433], [1.259, -6.544, 6.428], [-2.518, -4.362, 6.431], [-1.263, -2.178, 7.97], [-2.52, -0.002, 7.98], [-1.261, -6.541, 7.962], [-3.78, -2.182, 7.968], [2.514, -8.722, 7.979], [-0.0, -4.362, 7.973], [-2.524, -4.361, 7.974], [1.257, -6.541, 7.972], [-1.261, -7.985, 8.486], [-0.003, -1.455, 8.487], [-1.261, -3.633, 8.48], [-2.525, -1.458, 8.488], [1.257, -7.996, 8.494], [-3.78, -3.634, 8.487], [-0.003, -5.816, 8.476], [-2.519, -5.816, 8.477], [0.024, -1.467, 10.029], [-1.264, -3.636, 10.017], [-2.555, -1.478, 10.027], [-1.26, -7.914, 10.014], [1.25, -8.003, 10.04], [-0.036, -5.829, 10.012], [-3.778, -3.622, 10.03], [-2.486, -5.828, 10.015], [-1.263, -5.107, 10.515], [-0.004, -2.903, 10.524], [-3.785, -0.785, 10.546], [-2.525, -2.905, 10.526], [-0.026, -7.251, 10.527], [-1.264, -0.705, 10.56], [-2.495, -7.244, 10.534], [1.254, -5.078, 10.555], [-1.421, -6.973, 13.22], [-3.927, -1.698, 13.264], [-1.421, -3.459, 13.306], [-1.403, -0.083, 13.041], [1.12, -5.175, 12.953], [-3.914, 0.034, 15.534], [-1.399, -5.245, 15.519], [-1.4, -1.664, 15.524], [-3.918, -3.558, 15.443], [1.118, -6.96, 15.371], [-1.41, 0.059, 17.956], [-3.926, -1.782, 17.895], [-1.41, -3.492, 17.922], [1.108, -5.252, 17.912], [-1.41, -6.961, 17.946], [-1.407, -1.744, 20.307], [1.109, -3.49, 20.318], [-1.407, -5.231, 20.322], [1.108, -6.918, 20.352], [-3.926, -0.032, 20.294]]}}, {"contact_face": "(110)", "contact_strains_percent": [1.1, -4.7], "area_angstrom2": 49.4, "formula": "C144Li36N18", "electron_barrier_eV": 0.54, "hole_barrier_eV": 4.75, "interface_energy_J_per_m2": 3.47, "k_mesh": [4, 4, 1], "largest_force_eV_per_angstrom": 0.12, "relaxation_settled": true, "thickest_mixed_layer_angstrom": 0.0, "contact_atoms": 36, "contact_atoms_over_3.6_angstrom_from_the_semiconductors": 24, "structure_from_the_learned_potential": {"lattice_angstrom": [[-1.259, 6.541, 0.0], [-7.553, 0.0, 0.0], [3.791, -1.723, 33.769]], "species": ["Li", "Li", "Li", "Li", "Li", "Li", "Li", "Li", "Li", "Li", "Li", "Li", "N", "N", "N", "N", "N", "N", "N", "N", "N", "C", "C", "C", "C", "C", "C", "C", "C", "C", "C", "C", "C", "C", "C", "C", "C", "C", "C", "C", "C", "C", "C", "C", "C", "C", "C", "C", "C", "C", "C", "C", "C", "C", "C", "C", "C", "C", "C", "C", "C", "C", "C", "C", "C", "C", "C", "C", "C", "C", "C", "C", "C", "C", "C", "C", "C", "C", "C", "C", "C", "C", "C", "C", "C", "C", "C", "C", "C", "C", "C", "C", "C", "C", "C", "C", "C", "C", "C", "C", "C", "C", "C", "C", "C", "C", "C", "C", "C", "C", "C", "C", "C", "C", "C", "C", "C", "C", "C", "C", "C", "C", "C", "C", "C", "C", "C", "C", "C", "C", "C", "C", "C", "C", "C", "C", "C", "C", "C", "C", "C", "C", "C", "C", "C", "C", "C", "C", "C", "C", "C", "C", "C", "C", "C", "C", "C", "C", "C", "C", "C", "C", "C", "C", "C", "N", "N", "N", "N", "N", "N", "N", "N", "N", "Li", "Li", "Li", "Li", "Li", "Li", "Li", "Li", "Li", "Li", "Li", "Li", "Li", "Li", "Li", "Li", "Li", "Li", "Li", "Li", "Li", "Li", "Li", "Li"], "cartesian_positions_angstrom": [[-5.669, 0.25, -13.113], [-6.325, 3.415, -13.119], [-4.23, 5.593, -13.108], [-3.569, 2.416, -13.091], [-1.466, 4.584, -13.0], [-0.884, 1.262, -13.005], [-6.606, 5.096, -10.733], [-3.281, 0.694, -10.673], [-1.188, 2.91, -10.43], [-5.966, 1.83, -10.447], [-3.902, 3.988, -10.456], [-1.794, 6.191, -10.398], [-6.302, 5.086, -8.505], [-7.565, 2.905, -8.487], [-3.766, 0.73, -8.504], [-5.033, 2.904, -8.493], [-1.262, 5.098, -8.48], [-6.296, 0.739, -8.478], [-2.513, 2.913, -8.493], [-1.261, 0.725, -8.479], [-3.786, 5.084, -8.487], [-5.027, 1.452, -7.944], [-7.551, 5.821, -7.942], [-6.299, 3.637, -7.954], [-1.263, 3.644, -7.942], [-2.518, 1.456, -7.946], [-3.775, 3.637, -7.944], [-5.046, 5.818, -7.951], [-2.523, 5.812, -7.935], [-7.554, 1.456, -7.929], [-1.26, 3.636, -6.424], [-7.555, 5.82, -6.419], [-5.033, 1.453, -6.422], [-6.301, 3.632, -6.428], [-3.777, 3.635, -6.425], [-2.52, 1.458, -6.424], [-5.042, 5.819, -6.426], [-2.52, 5.818, -6.417], [-7.556, 1.455, -6.415], [-5.039, 4.363, -5.91], [-3.778, 2.183, -5.91], [-7.556, 4.363, -5.905], [-2.52, 4.365, -5.908], [-6.295, 2.177, -5.912], [-1.261, 6.544, -5.908], [-6.298, 6.546, -5.911], [-3.779, 6.545, -5.91], [-1.26, 2.181, -5.907], [-2.517, 4.359, -4.366], [-5.039, 4.362, -4.362], [-7.552, 4.36, -4.361], [-6.298, 2.178, -4.369], [-3.776, 2.181, -4.366], [-1.258, 2.18, -4.364], [-7.557, -0.006, -4.368], [-3.776, 6.54, -4.365], [-6.295, 6.54, -4.369], [-5.039, 2.904, -3.858], [-6.298, 5.092, -3.854], [-6.298, 0.724, -3.859], [-2.516, 2.906, -3.856], [-3.775, 5.088, -3.859], [-3.779, 0.726, -3.858], [-7.554, 2.907, -3.856], [-1.259, 5.083, -3.855], [-1.26, 0.726, -3.856], [-5.036, 2.907, -2.313], [-6.294, 5.088, -2.313], [-6.294, 0.727, -2.313], [-2.518, 2.907, -2.313], [-3.777, 5.088, -2.313], [-3.777, 0.727, -2.313], [-7.553, 2.907, -2.313], [-1.259, 5.088, -2.313], [-1.259, 0.727, -2.313], [-3.777, 3.634, -1.799], [-5.036, 5.814, -1.799], [-5.036, 1.454, -1.799], [-1.259, 3.634, -1.799], [-2.518, 5.814, -1.799], [-2.518, 1.454, -1.799], [-6.294, 3.634, -1.799], [-7.553, 5.814, -1.799], [-7.553, 1.454, -1.799], [-3.777, 3.634, -0.257], [-5.036, 5.814, -0.257], [-5.036, 1.454, -0.257], [-1.259, 3.634, -0.257], [-2.518, 5.814, -0.257], [-2.518, 1.454, -0.257], [-6.294, 3.634, -0.257], [-7.553, 5.814, -0.257], [-7.553, 1.454, -0.257], [-2.518, 4.361, 0.257], [-3.777, 6.541, 0.257], [-3.777, 2.18, 0.257], [-7.553, 4.361, 0.257], [-1.259, 6.541, 0.257], [-1.259, 2.18, 0.257], [-5.036, 4.361, 0.257], [-6.294, 6.541, 0.257], [-6.294, 2.18, 0.257], [-2.518, 4.361, 1.799], [-3.777, 6.541, 1.799], [-3.777, 2.18, 1.799], [-7.553, 4.361, 1.799], [-1.259, 6.541, 1.799], [-1.259, 2.18, 1.799], [-5.036, 4.361, 1.799], [-6.294, 6.541, 1.799], [-6.294, 2.18, 1.799], [-1.259, 5.088, 2.313], [-1.259, 0.727, 2.313], [-2.518, 2.907, 2.313], [-6.294, 5.088, 2.313], [-6.294, 0.727, 2.313], [-7.553, 2.907, 2.313], [-3.777, 5.088, 2.313], [-3.777, 0.727, 2.313], [-5.036, 2.907, 2.313], [-1.258, 5.084, 3.854], [-1.254, 0.731, 3.858], [-2.517, 2.906, 3.856], [-6.288, 5.083, 3.855], [-6.289, 0.726, 3.857], [-7.548, 2.901, 3.857], [-3.766, 5.086, 3.854], [-3.776, 0.728, 3.858], [-5.032, 2.907, 3.853], [-2.512, 5.815, 4.367], [-7.547, 1.45, 4.37], [-6.289, 3.63, 4.365], [-5.032, 1.456, 4.365], [-5.028, 5.811, 4.356], [-3.776, 3.634, 4.361], [-2.518, 1.454, 4.364], [-1.256, 3.63, 4.364], [-7.55, 5.812, 4.363], [-6.288, 3.641, 5.914], [-7.547, 1.453, 5.913], [-5.033, 1.455, 5.911], [-3.77, 3.634, 5.906], [-2.517, 5.81, 5.91], [-1.255, 3.632, 5.908], [-5.027, 5.814, 5.905], [-2.515, 1.453, 5.91], [-7.546, 5.818, 5.909], [-6.289, 2.185, 6.421], [-2.514, 4.356, 6.428], [-1.255, 2.179, 6.425], [-1.26, 6.536, 6.428], [-7.551, 4.363, 6.419], [-3.774, 2.182, 6.426], [-5.025, 0.004, 6.424], [-5.024, 4.363, 6.432], [-3.771, 6.539, 6.427], [-6.29, 2.186, 7.942], [-2.512, 4.35, 7.949], [-1.256, 2.185, 7.941], [-7.544, 4.365, 7.936], [-8.808, 6.534, 7.947], [-3.776, 2.18, 7.947], [-5.032, 0.005, 7.944], [-2.499, 0.002, 7.946], [-5.021, 4.356, 7.957], [-7.551, 2.912, 8.478], [-2.513, 2.893, 8.49], [-1.243, 0.734, 8.493], [-3.769, 0.726, 8.489], [-1.252, 5.076, 8.487], [-3.764, 5.092, 8.504], [-6.285, 5.096, 8.485], [-6.302, 0.725, 8.488], [-5.037, 2.901, 8.501], [-8.047, 3.968, 10.417], [-2.615, 1.765, 10.438], [-5.936, 6.136, 10.484], [-7.449, 0.702, 10.445], [-3.232, 5.019, 10.656], [-5.298, 2.867, 10.761], [-8.394, 5.568, 13.014], [-7.718, 2.347, 13.028], [-2.272, 0.178, 13.078], [-2.927, 3.362, 13.09], [-5.627, 4.552, 13.147], [-5.023, 1.178, 13.146], [-7.394, 0.664, 15.565], [-2.562, 1.765, 15.624], [-5.295, 2.847, 15.668], [-8.021, 3.955, 15.588], [-3.201, 5.032, 15.598], [-5.923, 6.133, 15.7], [-7.687, 2.283, 18.107], [-2.859, 3.393, 18.142], [-5.593, 4.47, 18.212], [-8.316, 5.578, 18.141], [-2.238, 0.11, 18.116], [-4.956, 1.214, 18.229]]}, "structure_relaxed_in_r2scan": {"lattice_angstrom": [[-1.259, 6.541, 0.0], [-7.553, 0.0, 0.0], [3.79, -1.76, 34.568]], "species": ["Li", "Li", "Li", "Li", "Li", "Li", "Li", "Li", "Li", "Li", "Li", "Li", "N", "N", "N", "N", "N", "N", "N", "N", "N", "C", "C", "C", "C", "C", "C", "C", "C", "C", "C", "C", "C", "C", "C", "C", "C", "C", "C", "C", "C", "C", "C", "C", "C", "C", "C", "C", "C", "C", "C", "C", "C", "C", "C", "C", "C", "C", "C", "C", "C", "C", "C", "C", "C", "C", "C", "C", "C", "C", "C", "C", "C", "C", "C", "C", "C", "C", "C", "C", "C", "C", "C", "C", "C", "C", "C", "C", "C", "C", "C", "C", "C", "C", "C", "C", "C", "C", "C", "C", "C", "C", "C", "C", "C", "C", "C", "C", "C", "C", "C", "C", "C", "C", "C", "C", "C", "C", "C", "C", "C", "C", "C", "C", "C", "C", "C", "C", "C", "C", "C", "C", "C", "C", "C", "C", "C", "C", "C", "C", "C", "C", "C", "C", "C", "C", "C", "C", "C", "C", "C", "C", "C", "C", "C", "C", "C", "C", "C", "C", "C", "C", "C", "C", "C", "N", "N", "N", "N", "N", "N", "N", "N", "N", "Li", "Li", "Li", "Li", "Li", "Li", "Li", "Li", "Li", "Li", "Li", "Li", "Li", "Li", "Li", "Li", "Li", "Li", "Li", "Li", "Li", "Li", "Li", "Li"], "cartesian_positions_angstrom": [[-5.712, 0.164, -13.448], [-6.317, 3.557, -13.452], [-4.23, 5.77, -13.464], [-3.609, 2.336, -13.469], [-1.537, 4.562, -13.636], [-0.849, 1.354, -13.626], [-6.586, 5.125, -10.952], [-3.281, 0.791, -10.936], [-1.143, 2.958, -11.279], [-5.967, 1.871, -11.135], [-3.858, 4.098, -11.22], [-1.769, 6.253, -11.338], [-6.28, 5.079, -8.489], [-7.545, 2.894, -8.468], [-3.752, 0.735, -8.494], [-5.029, 2.886, -8.468], [-1.241, 5.086, -8.467], [-6.278, 0.738, -8.477], [-2.498, 2.894, -8.465], [-1.242, 0.723, -8.472], [-3.764, 5.066, -8.473], [-5.032, 1.469, -7.96], [-7.553, 5.8, -7.966], [-6.292, 3.616, -7.961], [-1.254, 3.627, -7.954], [-2.503, 1.464, -7.958], [-3.764, 3.631, -7.956], [-5.03, 5.786, -7.972], [-2.507, 5.805, -7.963], [-7.544, 1.465, -7.959], [-1.252, 3.632, -6.419], [-7.545, 5.809, -6.428], [-5.026, 1.451, -6.423], [-6.288, 3.631, -6.424], [-3.769, 3.629, -6.421], [-2.51, 1.452, -6.423], [-5.031, 5.806, -6.431], [-2.511, 5.809, -6.425], [-7.545, 1.452, -6.422], [-5.03, 4.357, -5.912], [-3.771, 2.175, -5.91], [-7.547, 4.359, -5.911], [-2.513, 4.358, -5.909], [-6.288, 2.177, -5.911], [-1.253, 6.539, -5.914], [-6.289, 6.539, -5.917], [-3.773, 6.539, -5.916], [-1.253, 2.177, -5.909], [-2.516, 4.36, -4.366], [-5.034, 4.36, -4.366], [-7.552, 4.36, -4.367], [-6.292, 2.179, -4.366], [-3.774, 2.179, -4.366], [-1.256, 2.18, -4.366], [-7.551, -0.001, -4.369], [-3.775, 6.54, -4.37], [-6.292, 6.54, -4.371], [-5.034, 2.907, -3.854], [-6.293, 5.086, -3.855], [-6.292, 0.725, -3.856], [-2.516, 2.906, -3.853], [-3.775, 5.087, -3.855], [-3.775, 0.725, -3.856], [-7.551, 2.907, -3.853], [-1.257, 5.087, -3.854], [-1.257, 0.726, -3.856], [-5.036, 2.907, -2.313], [-6.294, 5.088, -2.313], [-6.294, 0.727, -2.313], [-2.518, 2.907, -2.313], [-3.777, 5.088, -2.313], [-3.777, 0.727, -2.313], [-7.553, 2.907, -2.313], [-1.259, 5.088, -2.313], [-1.259, 0.727, -2.313], [-3.777, 3.634, -1.799], [-5.036, 5.814, -1.799], [-5.036, 1.454, -1.799], [-1.259, 3.634, -1.799], [-2.518, 5.814, -1.799], [-2.518, 1.454, -1.799], [-6.294, 3.634, -1.799], [-7.553, 5.814, -1.799], [-7.553, 1.454, -1.799], [-3.777, 3.634, -0.257], [-5.036, 5.814, -0.257], [-5.036, 1.454, -0.257], [-1.259, 3.634, -0.257], [-2.518, 5.814, -0.257], [-2.518, 1.454, -0.257], [-6.294, 3.634, -0.257], [-7.553, 5.814, -0.257], [-7.553, 1.454, -0.257], [-2.518, 4.361, 0.257], [-3.777, 6.541, 0.257], [-3.777, 2.18, 0.257], [-7.553, 4.361, 0.257], [-1.259, 6.541, 0.257], [-1.259, 2.18, 0.257], [-5.036, 4.361, 0.257], [-6.294, 6.541, 0.257], [-6.294, 2.18, 0.257], [-2.518, 4.361, 1.799], [-3.777, 6.541, 1.799], [-3.777, 2.18, 1.799], [-7.553, 4.361, 1.799], [-1.259, 6.541, 1.799], [-1.259, 2.18, 1.799], [-5.036, 4.361, 1.799], [-6.294, 6.541, 1.799], [-6.294, 2.18, 1.799], [-1.259, 5.088, 2.313], [-1.259, 0.727, 2.313], [-2.518, 2.907, 2.313], [-6.294, 5.088, 2.313], [-6.294, 0.727, 2.313], [-7.553, 2.907, 2.313], [-3.777, 5.088, 2.313], [-3.777, 0.727, 2.313], [-5.036, 2.907, 2.313], [-1.26, 5.088, 3.855], [-1.26, 0.727, 3.853], [-2.519, 2.907, 3.854], [-6.295, 5.088, 3.856], [-6.296, 0.727, 3.853], [-7.553, 2.907, 3.855], [-3.779, 5.088, 3.856], [-3.778, 0.726, 3.854], [-5.035, 2.907, 3.855], [-2.52, 5.815, 4.368], [-7.554, 1.454, 4.364], [-6.294, 3.634, 4.37], [-5.037, 1.454, 4.366], [-5.038, 5.815, 4.37], [-3.778, 3.635, 4.37], [-2.52, 1.453, 4.364], [-1.26, 3.634, 4.367], [-7.555, 5.815, 4.368], [-6.298, 3.638, 5.916], [-7.558, 1.458, 5.908], [-5.042, 1.458, 5.91], [-3.781, 3.637, 5.915], [-2.523, 5.816, 5.912], [-1.262, 3.637, 5.911], [-5.041, 5.816, 5.916], [-2.524, 1.458, 5.908], [-7.558, 5.817, 5.912], [-6.302, 2.183, 6.424], [-2.523, 4.364, 6.425], [-1.266, 2.181, 6.419], [-1.265, 6.548, 6.422], [-7.558, 4.366, 6.426], [-3.786, 2.182, 6.422], [-5.044, 0.007, 6.426], [-5.039, 4.365, 6.432], [-3.783, 6.548, 6.425], [-6.309, 2.174, 7.96], [-2.516, 4.361, 7.961], [-1.273, 2.168, 7.952], [-7.565, 4.36, 7.963], [-8.819, 6.567, 7.957], [-3.777, 2.168, 7.955], [-5.045, 0.014, 7.962], [-2.52, 0.029, 7.961], [-5.036, 4.372, 7.975], [-7.568, 2.922, 8.474], [-2.532, 2.9, 8.471], [-1.273, 0.746, 8.463], [-3.785, 0.75, 8.465], [-1.28, 5.078, 8.47], [-3.786, 5.085, 8.49], [-6.307, 5.103, 8.478], [-6.318, 0.744, 8.471], [-5.056, 2.912, 8.495], [-8.034, 3.84, 11.165], [-2.578, 1.705, 11.136], [-5.95, 6.013, 11.123], [-7.339, 0.658, 11.152], [-3.209, 5.033, 10.948], [-5.245, 2.832, 10.91], [-8.307, 5.547, 13.502], [-7.728, 2.234, 13.511], [-2.254, 0.025, 13.431], [-2.869, 3.42, 13.418], [-5.612, 4.365, 13.392], [-4.965, 1.234, 13.391], [-7.392, 0.639, 15.994], [-2.562, 1.735, 15.919], [-5.297, 2.82, 15.918], [-8.011, 3.906, 15.974], [-3.195, 4.994, 15.966], [-5.911, 6.086, 15.856], [-7.694, 2.293, 18.628], [-2.868, 3.372, 18.565], [-5.593, 4.475, 18.49], [-8.32, 5.545, 18.561], [-2.229, 0.106, 18.611], [-4.963, 1.183, 18.465]]}}, {"contact_face": "(211)", "contact_strains_percent": [2.4, -3.4], "area_angstrom2": 43.9, "formula": "C144Li27N16", "electron_barrier_eV": 0.52, "hole_barrier_eV": 4.78, "interface_energy_J_per_m2": 3.43, "k_mesh": [6, 4, 1], "largest_force_eV_per_angstrom": 0.22, "relaxation_settled": true, "thickest_mixed_layer_angstrom": 0.0, "contact_atoms": 27, "contact_atoms_over_3.6_angstrom_from_the_semiconductors": 21, "structure_from_the_learned_potential": {"lattice_angstrom": [[5.035, 0.0, 0.0], [0.0, 8.722, 0.0], [1.291, -2.063, 34.247]], "species": ["Li", "Li", "Li", "Li", "Li", "Li", "Li", "Li", "Li", "N", "N", "N", "N", "N", "N", "N", "N", "C", "C", "C", "C", "C", "C", "C", "C", "C", "C", "C", "C", "C", "C", "C", "C", "C", "C", "C", "C", "C", "C", "C", "C", "C", "C", "C", "C", "C", "C", "C", "C", "C", "C", "C", "C", "C", "C", "C", "C", "C", "C", "C", "C", "C", "C", "C", "C", "C", "C", "C", "C", "C", "C", "C", "C", "C", "C", "C", "C", "C", "C", "C", "C", "C", "C", "C", "C", "C", "C", "C", "C", "C", "C", "C", "C", "C", "C", "C", "C", "C", "C", "C", "C", "C", "C", "C", "C", "C", "C", "C", "C", "C", "C", "C", "C", "C", "C", "C", "C", "C", "C", "C", "C", "C", "C", "C", "C", "C", "C", "C", "C", "C", "C", "C", "C", "C", "C", "C", "C", "C", "C", "C", "C", "C", "C", "C", "C", "C", "C", "C", "C", "C", "C", "C", "C", "C", "C", "C", "C", "C", "C", "C", "C", "N", "N", "N", "N", "N", "N", "N", "N", "Li", "Li", "Li", "Li", "Li", "Li", "Li", "Li", "Li", "Li", "Li", "Li", "Li", "Li", "Li", "Li", "Li", "Li"], "cartesian_positions_angstrom": [[0.762, 1.792, -15.275], [0.546, 7.598, -15.286], [0.375, 4.666, -15.221], [3.324, 1.153, -14.015], [3.074, 6.954, -13.961], [2.857, 4.057, -13.739], [1.007, 8.696, -12.406], [0.34, 2.85, -12.361], [0.35, 5.788, -12.343], [3.785, 6.54, -10.535], [2.502, 0.007, -10.548], [1.255, 2.187, -10.527], [3.792, 2.188, -10.539], [0.004, 4.36, -10.536], [2.518, 4.362, -10.526], [1.251, 6.535, -10.531], [0.008, -0.004, -10.527], [2.516, 7.271, -10.011], [3.778, 0.731, -10.02], [2.529, 2.916, -10.008], [3.772, 5.091, -9.996], [5.033, 7.264, -9.978], [1.267, 5.081, -9.985], [0.0, 2.912, -9.977], [1.258, 0.734, -9.981], [2.516, 7.271, -8.48], [3.774, 0.727, -8.481], [3.779, 5.092, -8.47], [2.52, 2.909, -8.478], [1.26, 5.095, -8.465], [5.036, 7.268, -8.463], [-0.004, 2.91, -8.466], [1.259, 0.73, -8.469], [2.519, 5.821, -7.961], [5.034, 1.455, -7.955], [2.518, 1.458, -7.963], [3.774, 7.997, -7.965], [1.26, 7.996, -7.958], [1.259, 3.637, -7.956], [0.001, 5.813, -7.951], [3.776, 3.64, -7.954], [2.519, 1.454, -6.419], [2.521, 5.817, -6.419], [5.033, 1.457, -6.412], [3.774, 7.999, -6.419], [1.26, 7.998, -6.416], [1.261, 3.639, -6.414], [5.039, 5.821, -6.41], [3.776, 3.634, -6.411], [-0.001, 8.724, -5.903], [1.261, 2.183, -5.908], [1.265, 6.548, -5.903], [2.518, 0.003, -5.902], [3.774, 2.179, -5.901], [3.776, 6.546, -5.899], [0.0, 4.364, -5.907], [2.519, 4.364, -5.901], [5.033, 4.359, -4.366], [3.776, 2.179, -4.36], [1.258, 2.18, -4.367], [3.78, 6.545, -4.36], [1.261, 6.543, -4.364], [5.032, -0.001, -4.365], [2.519, 8.725, -4.362], [2.517, 4.363, -4.361], [3.777, 5.089, -3.854], [1.255, 5.089, -3.856], [0.004, 7.27, -3.851], [3.778, 0.727, -3.853], [2.52, 7.272, -3.853], [1.255, 0.727, -3.855], [-0.001, 2.905, -3.855], [2.516, 2.907, -3.857], [3.777, 5.088, -2.313], [1.259, 5.088, -2.313], [0.0, 7.268, -2.313], [3.777, 0.727, -2.313], [2.518, 7.268, -2.313], [1.259, 0.727, -2.313], [0.0, 2.907, -2.313], [2.518, 2.907, -2.313], [0.0, 5.814, -1.799], [2.518, 5.814, -1.799], [1.259, 7.995, -1.799], [0.0, 1.454, -1.799], [3.777, 7.995, -1.799], [2.518, 1.454, -1.799], [1.259, 3.634, -1.799], [3.777, 3.634, -1.799], [0.0, 5.814, -0.257], [2.518, 5.814, -0.257], [1.259, 7.995, -0.257], [0.0, 1.454, -0.257], [3.777, 7.995, -0.257], [2.518, 1.454, -0.257], [1.259, 3.634, -0.257], [3.777, 3.634, -0.257], [1.259, 6.541, 0.257], [3.777, 6.541, 0.257], [2.518, 8.722, 0.257], [1.259, 2.18, 0.257], [0.0, 0.0, 0.257], [3.777, 2.18, 0.257], [2.518, 4.361, 0.257], [0.0, 4.361, 0.257], [1.259, 6.541, 1.799], [3.777, 6.541, 1.799], [2.518, 8.722, 1.799], [1.259, 2.18, 1.799], [0.0, 0.0, 1.799], [3.777, 2.18, 1.799], [2.518, 4.361, 1.799], [0.0, 4.361, 1.799], [2.518, 7.268, 2.313], [0.0, 7.268, 2.313], [3.777, 0.727, 2.313], [2.518, 2.907, 2.313], [1.259, 0.727, 2.313], [0.0, 2.907, 2.313], [3.777, 5.088, 2.313], [1.259, 5.088, 2.313], [2.513, 7.265, 3.856], [-0.004, 7.259, 3.848], [3.778, 0.731, 3.855], [2.509, 2.906, 3.848], [1.256, 0.723, 3.856], [-0.003, 2.91, 3.859], [3.774, 5.085, 3.861], [1.263, 5.086, 3.853], [1.253, 7.991, 4.367], [2.518, 5.815, 4.359], [1.256, 3.636, 4.374], [3.774, 7.994, 4.364], [2.515, 1.454, 4.365], [3.769, 3.631, 4.371], [5.037, 1.454, 4.366], [0.002, 5.805, 4.364], [1.256, 7.992, 5.906], [2.517, 5.805, 5.903], [1.254, 3.63, 5.914], [2.514, 1.451, 5.907], [5.033, 1.448, 5.909], [3.773, 3.633, 5.918], [3.779, 7.989, 5.911], [5.033, 5.804, 5.903], [1.254, 2.176, 6.413], [2.516, 8.717, 6.411], [1.253, 6.532, 6.406], [2.512, 4.353, 6.416], [5.036, 8.721, 6.421], [3.779, 6.53, 6.416], [3.775, 2.179, 6.426], [-0.005, 4.361, 6.433], [1.256, 2.171, 7.926], [1.248, 6.532, 7.924], [2.524, 0.0, 7.928], [2.514, 4.353, 7.924], [5.027, 8.712, 7.94], [3.779, 6.533, 7.95], [3.776, 2.16, 7.956], [5.026, 4.354, 7.971], [1.26, 5.074, 8.483], [5.036, 7.268, 8.472], [2.509, 7.264, 8.474], [3.774, 0.712, 8.469], [1.259, 0.718, 8.473], [2.51, 2.901, 8.477], [0.006, 2.892, 8.49], [3.752, 5.08, 8.488], [1.726, 8.236, 10.308], [2.279, 5.328, 10.343], [1.497, 2.452, 10.328], [4.088, 1.304, 11.874], [4.386, 7.117, 11.936], [4.561, 4.21, 12.036], [1.624, 0.567, 13.237], [1.868, 6.373, 13.266], [1.999, 3.453, 13.272], [4.212, 8.364, 14.714], [4.334, 5.453, 14.752], [4.472, 2.535, 14.734], [1.74, 7.417, 16.125], [1.769, 4.489, 16.127], [1.951, 1.59, 16.117], [4.313, 6.506, 17.519], [4.243, 3.582, 17.568], [4.492, 0.708, 17.554]]}, "structure_relaxed_in_r2scan": {"lattice_angstrom": [[5.035, 0.0, 0.0], [0.0, 8.722, 0.0], [1.247, -1.997, 34.726]], "species": ["Li", "Li", "Li", "Li", "Li", "Li", "Li", "Li", "Li", "N", "N", "N", "N", "N", "N", "N", "N", "C", "C", "C", "C", "C", "C", "C", "C", "C", "C", "C", "C", "C", "C", "C", "C", "C", "C", "C", "C", "C", "C", "C", "C", "C", "C", "C", "C", "C", "C", "C", "C", "C", "C", "C", "C", "C", "C", "C", "C", "C", "C", "C", "C", "C", "C", "C", "C", "C", "C", "C", "C", "C", "C", "C", "C", "C", "C", "C", "C", "C", "C", "C", "C", "C", "C", "C", "C", "C", "C", "C", "C", "C", "C", "C", "C", "C", "C", "C", "C", "C", "C", "C", "C", "C", "C", "C", "C", "C", "C", "C", "C", "C", "C", "C", "C", "C", "C", "C", "C", "C", "C", "C", "C", "C", "C", "C", "C", "C", "C", "C", "C", "C", "C", "C", "C", "C", "C", "C", "C", "C", "C", "C", "C", "C", "C", "C", "C", "C", "C", "C", "C", "C", "C", "C", "C", "C", "C", "C", "C", "C", "C", "C", "C", "N", "N", "N", "N", "N", "N", "N", "N", "Li", "Li", "Li", "Li", "Li", "Li", "Li", "Li", "Li", "Li", "Li", "Li", "Li", "Li", "Li", "Li", "Li", "Li"], "cartesian_positions_angstrom": [[0.53, 1.933, -15.631], [0.557, 7.756, -15.61], [0.656, 4.846, -15.622], [2.996, 1.021, -14.418], [3.089, 6.836, -14.417], [3.215, 3.93, -14.429], [0.31, 8.647, -12.881], [0.792, 2.793, -12.938], [0.668, 5.745, -12.887], [3.781, 6.532, -10.518], [2.519, -0.001, -10.52], [1.257, 2.176, -10.542], [3.777, 2.178, -10.513], [0.008, 4.351, -10.523], [2.519, 4.35, -10.51], [1.251, 6.519, -10.532], [0.008, -0.013, -10.545], [2.528, 7.272, -10.025], [3.766, 0.73, -10.021], [2.531, 2.909, -10.015], [3.775, 5.08, -10.017], [5.026, 7.247, -10.014], [1.263, 5.079, -10.002], [-0.011, 2.9, -10.011], [1.27, 0.725, -10.024], [2.518, 7.264, -8.484], [3.779, 0.721, -8.482], [3.777, 5.083, -8.48], [2.516, 2.904, -8.479], [1.259, 5.084, -8.472], [5.035, 7.264, -8.48], [0.002, 2.904, -8.477], [1.258, 0.726, -8.484], [2.518, 5.812, -7.969], [5.036, 1.45, -7.967], [2.519, 1.451, -7.971], [3.778, 7.992, -7.971], [1.258, 7.992, -7.973], [1.259, 3.631, -7.962], [-0.0, 5.811, -7.968], [3.776, 3.63, -7.968], [2.518, 1.452, -6.425], [2.517, 5.813, -6.424], [5.037, 1.453, -6.422], [3.776, 7.994, -6.424], [1.26, 7.995, -6.427], [1.259, 3.634, -6.42], [5.035, 5.813, -6.424], [3.776, 3.634, -6.424], [0.001, 8.721, -5.912], [1.26, 2.18, -5.909], [1.258, 6.541, -5.911], [2.517, -0.0, -5.91], [3.776, 2.18, -5.913], [3.776, 6.54, -5.912], [-0.001, 4.36, -5.91], [2.518, 4.359, -5.909], [5.035, 4.361, -4.37], [3.778, 2.179, -4.371], [1.259, 2.18, -4.367], [3.776, 6.54, -4.37], [1.258, 6.542, -4.368], [5.036, -0.001, -4.369], [2.518, 8.72, -4.368], [2.517, 4.362, -4.368], [3.777, 5.088, -3.855], [1.258, 5.088, -3.854], [-0.002, 7.267, -3.855], [3.776, 0.726, -3.855], [2.519, 7.267, -3.856], [1.259, 0.727, -3.856], [-0.0, 2.908, -3.856], [2.519, 2.907, -3.856], [3.777, 5.088, -2.313], [1.259, 5.088, -2.313], [0.0, 7.268, -2.313], [3.777, 0.727, -2.313], [2.518, 7.268, -2.313], [1.259, 0.727, -2.313], [0.0, 2.907, -2.313], [2.518, 2.907, -2.313], [0.0, 5.814, -1.799], [2.518, 5.814, -1.799], [1.259, 7.995, -1.799], [0.0, 1.454, -1.799], [3.777, 7.995, -1.799], [2.518, 1.454, -1.799], [1.259, 3.634, -1.799], [3.777, 3.634, -1.799], [0.0, 5.814, -0.257], [2.518, 5.814, -0.257], [1.259, 7.995, -0.257], [0.0, 1.454, -0.257], [3.777, 7.995, -0.257], [2.518, 1.454, -0.257], [1.259, 3.634, -0.257], [3.777, 3.634, -0.257], [1.259, 6.541, 0.257], [3.777, 6.541, 0.257], [2.518, 8.722, 0.257], [1.259, 2.18, 0.257], [0.0, 0.0, 0.257], [3.777, 2.18, 0.257], [2.518, 4.361, 0.257], [0.0, 4.361, 0.257], [1.259, 6.541, 1.799], [3.777, 6.541, 1.799], [2.518, 8.722, 1.799], [1.259, 2.18, 1.799], [0.0, 0.0, 1.799], [3.777, 2.18, 1.799], [2.518, 4.361, 1.799], [0.0, 4.361, 1.799], [2.518, 7.268, 2.313], [0.0, 7.268, 2.313], [3.777, 0.727, 2.313], [2.518, 2.907, 2.313], [1.259, 0.727, 2.313], [0.0, 2.907, 2.313], [3.777, 5.088, 2.313], [1.259, 5.088, 2.313], [2.518, 7.269, 3.856], [0.0, 7.269, 3.855], [3.776, 0.728, 3.855], [2.517, 2.908, 3.856], [1.26, 0.728, 3.856], [0.0, 2.909, 3.856], [3.776, 5.089, 3.856], [1.261, 5.089, 3.857], [1.259, 7.995, 4.368], [2.519, 5.815, 4.37], [1.259, 3.636, 4.371], [3.777, 7.995, 4.369], [2.518, 1.456, 4.37], [3.776, 3.636, 4.369], [5.036, 1.456, 4.366], [0.0, 5.815, 4.367], [1.26, 7.997, 5.91], [2.518, 5.818, 5.914], [1.26, 3.639, 5.916], [2.519, 1.458, 5.913], [5.036, 1.456, 5.911], [3.777, 3.639, 5.916], [3.778, 7.997, 5.913], [5.037, 5.817, 5.913], [1.26, 2.183, 6.424], [2.518, 8.725, 6.418], [1.261, 6.544, 6.423], [2.518, 4.365, 6.427], [5.039, 8.726, 6.424], [3.777, 6.544, 6.427], [3.778, 2.186, 6.425], [0.002, 4.366, 6.429], [1.248, 2.188, 7.959], [1.257, 6.558, 7.956], [2.527, 0.011, 7.948], [2.532, 4.369, 7.966], [5.03, 8.72, 7.96], [3.782, 6.542, 7.968], [3.788, 2.175, 7.962], [5.025, 4.356, 7.969], [1.269, 5.105, 8.491], [5.042, 7.272, 8.462], [2.513, 7.294, 8.474], [3.784, 0.732, 8.454], [1.26, 0.734, 8.469], [2.513, 2.919, 8.488], [-0.0, 2.904, 8.46], [3.779, 5.09, 8.466], [1.836, 8.263, 10.807], [1.595, 5.342, 10.803], [2.078, 2.479, 10.829], [4.465, 1.322, 12.314], [4.31, 7.139, 12.3], [4.271, 4.232, 12.306], [1.899, 0.458, 13.52], [1.792, 6.273, 13.515], [1.801, 3.37, 13.526], [4.368, 8.318, 14.954], [4.324, 5.415, 14.957], [4.349, 2.508, 14.955], [1.826, 7.468, 16.302], [1.831, 4.565, 16.311], [1.829, 1.655, 16.305], [4.324, 6.58, 17.632], [4.378, 3.676, 17.632], [4.335, 0.766, 17.629]]}}, {"contact_face": "(211)", "contact_strains_percent": [2.4, -3.4], "area_angstrom2": 43.9, "formula": "C144Li27N16", "electron_barrier_eV": 0.51, "hole_barrier_eV": 4.78, "interface_energy_J_per_m2": 3.42, "k_mesh": [6, 4, 1], "largest_force_eV_per_angstrom": 0.212, "relaxation_settled": true, "thickest_mixed_layer_angstrom": 0.0, "contact_atoms": 27, "contact_atoms_over_3.6_angstrom_from_the_semiconductors": 21, "structure_from_the_learned_potential": {"lattice_angstrom": [[5.035, 0.0, 0.0], [0.0, 8.722, 0.0], [2.439, -3.498, 34.234]], "species": ["Li", "Li", "Li", "Li", "Li", "Li", "Li", "Li", "Li", "N", "N", "N", "N", "N", "N", "N", "N", "C", "C", "C", "C", "C", "C", "C", "C", "C", "C", "C", "C", "C", "C", "C", "C", "C", "C", "C", "C", "C", "C", "C", "C", "C", "C", "C", "C", "C", "C", "C", "C", "C", "C", "C", "C", "C", "C", "C", "C", "C", "C", "C", "C", "C", "C", "C", "C", "C", "C", "C", "C", "C", "C", "C", "C", "C", "C", "C", "C", "C", "C", "C", "C", "C", "C", "C", "C", "C", "C", "C", "C", "C", "C", "C", "C", "C", "C", "C", "C", "C", "C", "C", "C", "C", "C", "C", "C", "C", "C", "C", "C", "C", "C", "C", "C", "C", "C", "C", "C", "C", "C", "C", "C", "C", "C", "C", "C", "C", "C", "C", "C", "C", "C", "C", "C", "C", "C", "C", "C", "C", "C", "C", "C", "C", "C", "C", "C", "C", "C", "C", "C", "C", "C", "C", "C", "C", "C", "C", "C", "C", "C", "C", "C", "N", "N", "N", "N", "N", "N", "N", "N", "Li", "Li", "Li", "Li", "Li", "Li", "Li", "Li", "Li", "Li", "Li", "Li", "Li", "Li", "Li", "Li", "Li", "Li"], "cartesian_positions_angstrom": [[4.513, 0.753, -15.296], [4.306, 6.587, -15.269], [4.643, 3.698, -15.224], [2.018, 1.412, -14.072], [1.731, 7.217, -13.98], [2.167, 4.31, -13.704], [4.052, 8.404, -12.385], [4.809, 2.555, -12.361], [4.616, 5.552, -12.337], [2.533, 8.714, -10.522], [1.248, 2.183, -10.531], [2.514, 4.363, -10.524], [3.777, 6.534, -10.521], [3.782, 2.184, -10.521], [5.032, -0.007, -10.518], [5.031, 4.361, -10.526], [1.244, 6.538, -10.518], [2.514, 2.917, -10.007], [1.26, 0.725, -10.007], [2.508, 7.258, -10.001], [1.263, 5.092, -9.989], [3.779, 0.73, -9.975], [-0.002, 7.259, -9.974], [3.767, 5.079, -9.981], [0.001, 2.912, -9.97], [2.515, 2.906, -8.478], [1.259, 5.082, -8.469], [2.516, 7.266, -8.474], [1.258, 0.722, -8.476], [-0.006, 7.263, -8.461], [3.773, 0.724, -8.463], [-0.001, 2.908, -8.458], [3.776, 5.09, -8.467], [2.513, 1.454, -7.96], [1.259, 3.632, -7.956], [3.773, 7.992, -7.952], [0.001, 5.808, -7.953], [3.774, 3.635, -7.96], [2.516, 5.814, -7.959], [-0.002, 1.449, -7.958], [1.254, 7.991, -7.957], [2.515, 1.453, -6.413], [3.773, 3.635, -6.416], [1.262, 7.993, -6.41], [0.002, 1.448, -6.414], [3.774, 7.994, -6.409], [0.003, 5.814, -6.412], [2.517, 5.816, -6.415], [1.26, 3.633, -6.412], [3.778, 2.181, -5.909], [2.517, 8.722, -5.897], [5.034, 4.359, -5.906], [2.518, 4.362, -5.902], [0.001, 8.717, -5.901], [1.256, 2.179, -5.902], [3.777, 6.539, -5.904], [1.26, 6.539, -5.899], [3.782, 2.184, -4.368], [2.524, 0.006, -4.356], [5.038, -0.001, -4.359], [2.518, 4.362, -4.362], [3.778, 6.542, -4.363], [1.262, 6.545, -4.358], [5.036, 4.361, -4.364], [1.262, 2.18, -4.362], [3.778, 5.089, -3.853], [1.26, 5.089, -3.852], [0.0, 7.266, -3.852], [3.785, 0.735, -3.852], [2.523, 7.271, -3.853], [1.26, 0.729, -3.853], [0.005, 2.907, -3.853], [2.521, 2.907, -3.856], [3.777, 5.088, -2.313], [1.259, 5.088, -2.313], [0.0, 7.268, -2.313], [3.777, 0.727, -2.313], [2.518, 7.268, -2.313], [1.259, 0.727, -2.313], [0.0, 2.907, -2.313], [2.518, 2.907, -2.313], [0.0, 5.814, -1.799], [2.518, 5.814, -1.799], [1.259, 7.995, -1.799], [0.0, 1.454, -1.799], [3.777, 7.995, -1.799], [2.518, 1.454, -1.799], [1.259, 3.634, -1.799], [3.777, 3.634, -1.799], [0.0, 5.814, -0.257], [2.518, 5.814, -0.257], [1.259, 7.995, -0.257], [0.0, 1.454, -0.257], [3.777, 7.995, -0.257], [2.518, 1.454, -0.257], [1.259, 3.634, -0.257], [3.777, 3.634, -0.257], [1.259, 6.541, 0.257], [3.777, 6.541, 0.257], [2.518, 8.722, 0.257], [1.259, 2.18, 0.257], [0.0, 0.0, 0.257], [3.777, 2.18, 0.257], [2.518, 4.361, 0.257], [0.0, 4.361, 0.257], [1.259, 6.541, 1.799], [3.777, 6.541, 1.799], [2.518, 8.722, 1.799], [1.259, 2.18, 1.799], [0.0, 0.0, 1.799], [3.777, 2.18, 1.799], [2.518, 4.361, 1.799], [0.0, 4.361, 1.799], [2.518, 7.268, 2.313], [0.0, 7.268, 2.313], [3.777, 0.727, 2.313], [2.518, 2.907, 2.313], [1.259, 0.727, 2.313], [0.0, 2.907, 2.313], [3.777, 5.088, 2.313], [1.259, 5.088, 2.313], [2.52, 7.267, 3.853], [0.003, 7.27, 3.853], [3.771, 0.724, 3.855], [2.521, 2.908, 3.854], [1.258, 0.721, 3.855], [-0.0, 2.907, 3.857], [3.771, 5.089, 3.853], [1.259, 5.092, 3.852], [3.778, 7.992, 4.365], [2.514, 1.455, 4.37], [5.031, 5.815, 4.368], [2.517, 5.816, 4.365], [1.26, 3.638, 4.365], [3.78, 3.636, 4.37], [1.263, 7.992, 4.37], [5.032, 1.451, 4.363], [1.259, 3.635, 5.911], [3.779, 3.63, 5.916], [5.035, 5.812, 5.914], [2.518, 5.811, 5.909], [1.26, 7.996, 5.915], [5.031, 1.457, 5.911], [3.783, 7.997, 5.908], [2.518, 1.456, 5.913], [2.523, 8.72, 6.418], [1.259, 6.538, 6.417], [2.52, 4.356, 6.419], [1.256, 2.179, 6.418], [3.774, 6.544, 6.42], [0.001, 8.729, 6.43], [0.001, 4.36, 6.428], [3.775, 2.18, 6.439], [2.512, 8.718, 7.931], [1.253, 6.54, 7.933], [1.266, 2.18, 7.931], [2.53, 4.363, 7.932], [3.781, 6.534, 7.945], [-0.001, 4.364, 7.957], [-0.005, 8.713, 7.962], [3.777, 2.181, 7.973], [3.77, 5.087, 8.472], [0.016, 2.906, 8.488], [2.514, 2.911, 8.482], [1.261, 0.727, 8.486], [1.274, 5.085, 8.483], [3.758, 0.722, 8.492], [5.036, 7.26, 8.481], [2.511, 7.268, 8.481], [1.506, 3.289, 10.334], [1.97, 6.164, 10.32], [2.257, 0.417, 10.35], [4.565, 7.386, 11.763], [4.203, 4.474, 11.907], [4.503, 1.563, 12.059], [2.021, 8.057, 13.227], [1.748, 5.155, 13.242], [1.953, 2.271, 13.27], [4.432, 3.207, 14.744], [4.363, 6.132, 14.646], [4.475, 0.28, 14.724], [1.91, 4.119, 16.108], [1.917, 7.028, 16.122], [1.9, 1.215, 16.101], [4.415, 5.019, 17.465], [4.494, 7.946, 17.522], [4.343, 2.088, 17.576]]}, "structure_relaxed_in_r2scan": {"lattice_angstrom": [[5.035, 0.0, 0.0], [0.0, 8.722, 0.0], [2.436, -3.488, 34.706]], "species": ["Li", "Li", "Li", "Li", "Li", "Li", "Li", "Li", "Li", "N", "N", "N", "N", "N", "N", "N", "N", "C", "C", "C", "C", "C", "C", "C", "C", "C", "C", "C", "C", "C", "C", "C", "C", "C", "C", "C", "C", "C", "C", "C", "C", "C", "C", "C", "C", "C", "C", "C", "C", "C", "C", "C", "C", "C", "C", "C", "C", "C", "C", "C", "C", "C", "C", "C", "C", "C", "C", "C", "C", "C", "C", "C", "C", "C", "C", "C", "C", "C", "C", "C", "C", "C", "C", "C", "C", "C", "C", "C", "C", "C", "C", "C", "C", "C", "C", "C", "C", "C", "C", "C", "C", "C", "C", "C", "C", "C", "C", "C", "C", "C", "C", "C", "C", "C", "C", "C", "C", "C", "C", "C", "C", "C", "C", "C", "C", "C", "C", "C", "C", "C", "C", "C", "C", "C", "C", "C", "C", "C", "C", "C", "C", "C", "C", "C", "C", "C", "C", "C", "C", "C", "C", "C", "C", "C", "C", "C", "C", "C", "C", "C", "C", "N", "N", "N", "N", "N", "N", "N", "N", "Li", "Li", "Li", "Li", "Li", "Li", "Li", "Li", "Li", "Li", "Li", "Li", "Li", "Li", "Li", "Li", "Li", "Li"], "cartesian_positions_angstrom": [[4.458, 0.596, -15.62], [4.55, 6.407, -15.6], [4.475, 3.499, -15.605], [1.902, 1.526, -14.435], [2.067, 7.342, -14.412], [1.956, 4.437, -14.411], [4.706, 8.434, -12.925], [4.276, 2.57, -12.907], [4.496, 5.496, -12.879], [2.52, 8.722, -10.526], [1.259, 2.182, -10.523], [2.515, 4.358, -10.517], [3.785, 6.517, -10.533], [3.782, 2.172, -10.545], [5.03, -0.02, -10.552], [5.031, 4.353, -10.533], [1.257, 6.535, -10.519], [2.51, 2.912, -10.022], [1.274, 0.733, -10.027], [2.514, 7.268, -10.027], [1.266, 5.09, -10.016], [3.763, 0.716, -10.022], [0.006, 7.252, -10.014], [3.765, 5.08, -10.009], [0.009, 2.903, -10.014], [2.516, 2.903, -8.482], [1.257, 5.085, -8.48], [2.52, 7.263, -8.485], [1.258, 0.722, -8.484], [0.001, 7.264, -8.481], [3.778, 0.723, -8.484], [-0.0, 2.907, -8.479], [3.776, 5.085, -8.479], [2.52, 1.45, -7.972], [1.257, 3.634, -7.968], [3.78, 7.991, -7.975], [-0.002, 5.812, -7.97], [3.776, 3.632, -7.97], [2.517, 5.811, -7.968], [-0.001, 1.452, -7.973], [1.259, 7.99, -7.972], [2.518, 1.452, -6.425], [3.776, 3.633, -6.425], [1.259, 7.994, -6.425], [-0.001, 1.453, -6.425], [3.777, 7.994, -6.428], [-0.0, 5.814, -6.426], [2.518, 5.815, -6.425], [1.258, 3.634, -6.424], [3.775, 2.18, -5.911], [2.518, 8.72, -5.914], [5.035, 4.361, -5.912], [2.516, 4.362, -5.912], [0.0, 8.721, -5.912], [1.26, 2.181, -5.912], [3.776, 6.54, -5.912], [1.259, 6.539, -5.911], [3.776, 2.18, -4.369], [2.516, -0.002, -4.371], [5.036, -0.001, -4.369], [2.518, 4.362, -4.37], [3.777, 6.542, -4.37], [1.259, 6.541, -4.368], [5.035, 4.362, -4.37], [1.258, 2.18, -4.368], [3.777, 5.088, -3.856], [1.258, 5.086, -3.854], [-0.0, 7.268, -3.854], [3.776, 0.726, -3.856], [2.519, 7.267, -3.853], [1.259, 0.727, -3.855], [-0.001, 2.908, -3.856], [2.518, 2.908, -3.856], [3.777, 5.088, -2.313], [1.259, 5.088, -2.313], [0.0, 7.268, -2.313], [3.777, 0.727, -2.313], [2.518, 7.268, -2.313], [1.259, 0.727, -2.313], [0.0, 2.907, -2.313], [2.518, 2.907, -2.313], [0.0, 5.814, -1.799], [2.518, 5.814, -1.799], [1.259, 7.995, -1.799], [0.0, 1.454, -1.799], [3.777, 7.995, -1.799], [2.518, 1.454, -1.799], [1.259, 3.634, -1.799], [3.777, 3.634, -1.799], [0.0, 5.814, -0.257], [2.518, 5.814, -0.257], [1.259, 7.995, -0.257], [0.0, 1.454, -0.257], [3.777, 7.995, -0.257], [2.518, 1.454, -0.257], [1.259, 3.634, -0.257], [3.777, 3.634, -0.257], [1.259, 6.541, 0.257], [3.777, 6.541, 0.257], [2.518, 8.722, 0.257], [1.259, 2.18, 0.257], [0.0, 0.0, 0.257], [3.777, 2.18, 0.257], [2.518, 4.361, 0.257], [0.0, 4.361, 0.257], [1.259, 6.541, 1.799], [3.777, 6.541, 1.799], [2.518, 8.722, 1.799], [1.259, 2.18, 1.799], [0.0, 0.0, 1.799], [3.777, 2.18, 1.799], [2.518, 4.361, 1.799], [0.0, 4.361, 1.799], [2.518, 7.268, 2.313], [0.0, 7.268, 2.313], [3.777, 0.727, 2.313], [2.518, 2.907, 2.313], [1.259, 0.727, 2.313], [0.0, 2.907, 2.313], [3.777, 5.088, 2.313], [1.259, 5.088, 2.313], [2.519, 7.27, 3.857], [-0.0, 7.27, 3.853], [3.78, 0.726, 3.856], [2.519, 2.909, 3.852], [1.257, 0.729, 3.856], [-0.002, 2.908, 3.857], [3.775, 5.09, 3.855], [1.264, 5.09, 3.853], [3.778, 7.995, 4.367], [2.519, 1.456, 4.37], [5.038, 5.814, 4.365], [2.519, 5.817, 4.368], [1.26, 3.636, 4.37], [3.775, 3.636, 4.368], [1.258, 7.998, 4.367], [5.036, 1.456, 4.369], [1.261, 3.638, 5.918], [3.777, 3.64, 5.913], [5.037, 5.818, 5.91], [2.518, 5.821, 5.91], [1.26, 8.0, 5.912], [5.038, 1.459, 5.915], [3.777, 7.998, 5.912], [2.517, 1.459, 5.919], [2.518, 8.725, 6.423], [1.26, 6.547, 6.419], [2.519, 4.367, 6.425], [1.26, 2.185, 6.428], [3.777, 6.546, 6.424], [0.0, 8.729, 6.427], [0.002, 4.366, 6.425], [3.778, 2.188, 6.429], [2.53, 8.728, 7.96], [1.252, 6.55, 7.949], [1.252, 2.195, 7.964], [2.524, 4.378, 7.958], [3.784, 6.536, 7.962], [-0.003, 4.36, 7.966], [-0.013, 8.714, 7.966], [3.792, 2.175, 7.971], [3.777, 5.091, 8.463], [0.006, 2.905, 8.47], [2.515, 2.936, 8.489], [1.264, 0.739, 8.495], [1.266, 5.113, 8.472], [3.779, 0.724, 8.465], [5.035, 7.266, 8.457], [2.516, 7.279, 8.481], [2.113, 3.292, 10.85], [1.923, 6.235, 10.788], [1.657, 0.438, 10.833], [4.39, 7.332, 12.295], [4.518, 4.427, 12.298], [4.33, 1.518, 12.324], [1.87, 8.214, 13.513], [1.965, 5.313, 13.503], [1.852, 2.397, 13.532], [4.398, 3.262, 14.943], [4.448, 6.167, 14.95], [4.399, 0.349, 14.952], [1.884, 4.116, 16.299], [1.911, 7.024, 16.303], [1.896, 1.206, 16.303], [4.402, 5.016, 17.622], [4.412, 7.928, 17.62], [4.429, 2.112, 17.62]]}}], "notes_on_the_results": {"notes": ["the relaxation of cell 1 stopped before it had settled, so those values aren't a fully relaxed interface's"]}, "run_times": ["structure search with the learned potential PET-MAD, 4 runs (187 to 198 atoms): 950 to 2,023 s each on 16 vCPUs (AMD EPYC, Intel Xeon).", "r²SCAN relaxation in our DFT code, 4 runs (187 to 198 atoms): 310 to 551 s each on 16 vCPUs (AMD EPYC, Intel Xeon).", "r²SCAN single point in our DFT code, 4 runs (187 to 198 atoms): 453 to 498 s each on 16 vCPUs (AMD EPYC, Intel Xeon)."]}